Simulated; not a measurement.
{"formula": "Ag5BiSe5", "space_group": "C2/m", "property": "electric field gradients and quadrupole couplings", "method": {"name": "r²SCAN", "program": "dft", "known_error": "In our tests on 74 crystals, 83 quadrupole couplings of various elements lay typically 10% from the measured ones, and within 25% four times in five, though small ones can be far off."}, "notes": ["The gradients are for atoms at rest. Vzz is the tensor's principal value of largest size. A coupling is the size of eQVzz/h, for the isotope's tabulated quadrupole moment Q (Stone, IAEA, INDC(NDS)-0833, 2021, and for Bi arXiv:2503.19488). A site's number counts its element's sites in the structure's order. The gradients are calculated with harder PAW data than usual, which can change the gradients at elements other than Bi by about a tenth.", "Spin–orbit coupling is left out, which can move the gradients at and beside Bi. In our tests it moved some heavy elements' by next to nothing, and Bi's in Bi₂Se₃ by over half."], "caution": "Some of these results are doubtful; see the notes after them.", "values": {"sites": {"Ag1": {"Vzz_1e21_V_per_m2": 12.0, "asymmetry": 0.92}, "Ag2": {"Vzz_1e21_V_per_m2": 6.95, "asymmetry": 0.09}, "Ag3": {"Vzz_1e21_V_per_m2": 6.3, "asymmetry": 0.06}, "Bi": {"Vzz_1e21_V_per_m2": 11.4, "asymmetry": 0.97, "Vzz_axis": "along b (towards a neighbouring Se)", "isotope": "209Bi", "quadrupole_coupling_size_MHz": 116, "highest_NQR_line_MHz": 17.8}, "Se1": {"Vzz_1e21_V_per_m2": -10.5, "asymmetry": 0.68}, "Se2": {"Vzz_1e21_V_per_m2": 4.29, "asymmetry": 0.83}, "Se3": {"Vzz_1e21_V_per_m2": -5.18, "asymmetry": 0.37}}}, "structure": {"cell": {"a": 12.384, "b": 5.533, "c": 7.917, "beta": 108.3}, "sites": [["Ag", "2a", 0, 0, 0], ["Ag", "4i", 0.3347, 0, 0.6757], ["Ag", "4i", 0.347, 0, 0.1613], ["Bi", "2c", 0, 0, 0.5], ["Se", "2d", 0, 0.5, 0.5], ["Se", "4i", 0.1591, 0, 0.3031], ["Se", "4i", 0.175, 0, 0.8449]], "relaxed_in": "r²SCAN", "starting_structure": "a calculated one from the Alexandria database"}, "ground_state": {"method": "r²SCAN", "program": "dft", "energy_above_hull_meV_per_atom": 82, "magnetic_order": "none"}, "notes_on_the_results": {"notes": ["At Bi, a coarser mesh of k-points changes the gradient by 6%.", "By Löwdin's projections, Bi's p orbital along the axis of Vzz holds 0.74 electrons, and the two across it 0.80 each on average. These counts move charge from anions to cations, so they compare only between sites with like neighbours, and to about 0.03 electron. In our tests an imbalance of under 0.2 electron followed the gradient poorly.", "At Ag1, Ag2, Ag3, Se1, Se2 and Se3, a coarser mesh of k-points may change the gradient by up to a quarter, or by 0.04 × 10²¹ V/m² where it is small.", "Where the asymmetry is near 1, Vzz's sign and axis say little."]}, "run_times": {"this_property": ["r²SCAN single point with electric field gradients, 2 runs (11 atoms, 800 eV cutoff): 37 s (405 k-points) and 72 s (800 k-points) on 16 vCPUs (AMD EPYC).", "r²SCAN single point (11 atoms, 405 k-points): 32 s on 16 vCPUs (Intel Xeon).", "Together these used 38 vCPU-minutes."]}}